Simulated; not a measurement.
{"formula": "La3Ag", "space_group": "P4/mmm", "property": "magnetic ground state among collinear orders", "method": {"name": "r²SCAN", "program": "dft", "known_error": "On metals with no moment on V to Ni or in an f shell in our tests, it told rightly whether a magnet has a net moment or is an antiferromagnet in 4 of 7, gave moments to 7 of 18 that have no magnetic order, and made weak magnets' moments several times too large. Its competing phases and elements may have used any of our builds. Put on one zero, their energies agreed within 0.13 meV per atom in nine of ten, but about one magnetic run in fifty ended in another state."}, "notes": ["The moments are spins alone, and a site's is that within a sphere whose radius is about 0.4 of its atom's shortest bond.", "A label such as La1 counts that element's sites, in the structure's order."], "caution": "Some of these results are doubtful; see the notes after them.", "structure": {"cell": {"a": 3.822, "c": 8.832}, "sites": [["La", "1a", 0, 0, 0], ["La", "2h", 0.5, 0.5, 0.2871], ["Ag", "1b", 0, 0, 0.5]], "relaxed_in": "r²SCAN", "starting_structure": "a calculated one from the Alexandria database"}, "values": {"magnetic_order": "ferromagnetic", "kind_of_order_is_decided_in_this_method": false, "net_moment_μB_per_formula_unit": 0.87, "magnetisation_T": 0.078, "site_moments_μB": {"La1": 0.19, "La2": 0.13}, "spin_polarisation_at_fermi_level_percent": -13, "list_of_orders": [{"order": "parallel spins", "energy_meV_per_magnetic_atom": 0}, {"order": "no moments", "energy_meV_per_magnetic_atom": 1.5}]}, "ground_state": {"method": "r²SCAN", "program": "dft", "energy_above_hull_meV_per_atom": 20}, "notes_on_the_results": {"notes": ["By their coarse meshes of k-points, the list's energies can be several meV off.", "The polarisation is averaged over about 0.1 eV, and is negative since it favours the minority spin.", "The magnetic order is undecided, since the lowest states are too close to rank with confidence. One of them has no moments, and the values are for another. DFT often gives a metal weak moments that the real one lacks, so this one's may not be real.", "No state is clearly lower than this one, of those found from seven collinear starts. The list's distances and energies, per La, are from rougher runs with fewer k-points, on the structure relaxed from parallel spins. With the two compared states relaxed and with the full k-points, the best other state lies 2.5 meV per La higher. One rougher run, whose opposed spins are slight within the atomic spheres, ended 1.3 meV per La above parallel spins, and isn't counted among the other states."]}}